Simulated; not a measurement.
{"material": "amorphous Si₀.₈Ta₀.₂O₂.₁ on 4H-SiC", "family": "amorphous insulators on GaN and silicon carbide", "design": {"channel": "4H-SiC", "host": "Si", "guest": "Ta", "share": 0.2, "nitrogen": 0}, "what": "one periodic stack of amorphous Si₀.₈Ta₀.₂O₂.₁ and 4H-SiC(0001), with two interfaces", "formula": "Ta6C120H24O75Si144", "method": "Quenched from the melt with the learned potential PET-MAD, and partly relaxed in r²SCAN with the channel's inner planes held. The barriers use this stack's line-up, HSE06 edges for the channel, and dielectric-dependent PBE0 edges for the vibrating glass. The channel is two mirrored halves, whose backs are capped with hydrogen and face each other across a gap.", "check_against_measurements": {"summary": "Barriers for holes were compared with 18 photoemission values from three groups, mostly of simple oxides on GaN. A change of insulator within one group's values was 0.63 eV off, against 1.03 eV for predicting no change, but among the metal oxides alone it was hardly better than predicting no change. Barriers for electrons failed the same check (1.6 eV off, no better than no change), and oxynitrides, the interface's own dipole and the other properties are unchecked.", "properties": {"barrier for holes": {"bar": "missed, with an error in a change of 0.63 eV, where 0.5 was allowed and predicting no change gives 1.03", "least_change_taken_as_resolved": "0.65 eV"}}, "failed": {"barrier for electrons": "an error in a change of 1.63 eV, against a bar of 0.50 and 1.60 for predicting no change"}}, "known_limit": "Against 12 measured cases on GaN and SiC, ten of this method's conduction edges were within about 0.8 eV, as often high as low. MgO's was about 3 eV too low, and that of an oxide of Al and Ti 1.5 eV too high. So a change in the barrier for electrons between insulators was no better than predicting none.", "caveats": ["By our own rule, a cell is partly crystallised if its cations' strongest Bragg peak is over half a perfect crystal's. Glassy ones have 0.15 to 0.4 of it, and some lie between.", "The hybrid's gaps of these glasses can miss those of real films by about 2 eV either way. Silica's is 9.9 eV against a measured 8.9 (Afanas'ev and Stesmans, 2000), and MgO's barriers on GaN are 2.3 eV for holes and 0.1 for electrons, against a measured 1.2 and 2.8 (Supardan and colleagues, 2019)."], "against_photoemission": "This very pair wasn't compared. In the check's SiO₂ on 4H-SiC, the insulator's conduction edge over the channel's valence edge is 0.13 eV above one group's measured value, and the barrier for holes is 0.88 eV above one group's measured value. This design may miss by another amount.", "quench_ps": 13.8, "partly_crystallised": false, "strongest_bragg_peak_of_the_cations": 0.192, "barriers_ev": {"electrons": 1.817, "holes": 3.293}, "r2scan_gap_at_one_k_point_ev": 3.025, "largest_force_left_ev_angstrom": 0.07, "structure_from_learned_potential": {"lattice_angstrom": [[9.228, 5.328, 0.0], [-9.228, 5.328, 0.0], [0.0, 0.0, 44.438]], "sites_fractional": [["Si", 0.9975, 0.5016, 0.618], ["Si", 0.1634, 0.8317, 0.6175], ["Si", 0.0025, 0.0035, 0.6172], ["Si", 0.1657, 0.33, 0.6162], ["Si", 0.3381, 0.6659, 0.6164], ["Si", 0.3307, 0.166, 0.6159], ["Si", 0.4974, 0.4983, 0.6169], ["Si", 0.6654, 0.8418, 0.6173], ["Si", 0.4922, 0.9942, 0.6145], ["Si", 0.6653, 0.3306, 0.616], ["Si", 0.8322, 0.6671, 0.6169], ["Si", 0.8312, 0.1685, 0.6175], ["C", 0.168, 0.6661, 0.604], ["C", 0.3275, 0.9986, 0.6022], ["C", 0.1658, 0.1665, 0.6011], ["C", 0.3316, 0.4975, 0.6023], ["C", 0.4979, 0.8313, 0.6008], ["C", 0.4993, 0.3333, 0.6029], ["C", 0.6652, 0.6691, 0.6044], ["C", 0.836, 0.0038, 0.6034], ["C", 0.6634, 0.1631, 0.6021], ["C", 0.8323, 0.5001, 0.6024], ["C", 0.9985, 0.8343, 0.6029], ["C", 0.9997, 0.3358, 0.604], ["Si", 0.1669, 0.6665, 0.5606], ["Si", 0.3315, 0.9994, 0.5599], ["Si", 0.1663, 0.1664, 0.5595], ["Si", 0.3329, 0.4994, 0.5599], ["Si", 0.4996, 0.8327, 0.5594], ["Si", 0.4998, 0.3334, 0.5601], ["Si", 0.6665, 0.6673, 0.5608], ["Si", 0.8339, 0.0008, 0.5605], ["Si", 0.6663, 0.1659, 0.5599], ["Si", 0.8334, 0.5001, 0.5601], ["Si", 0.9999, 0.8339, 0.5603], ["Si", 0.9999, 0.3341, 0.5606], ["C", 0.1667, 0.5, 0.546], ["C", 0.3333, 0.8333, 0.546], ["C", 0.1667, 1.0, 0.546], ["C", 0.3333, 0.3333, 0.546], ["C", 0.5, 0.6667, 0.546], ["C", 0.5, 0.1667, 0.546], ["C", 0.6667, 0.5, 0.546], ["C", 0.8333, 0.8333, 0.546], ["C", 0.6667, 1.0, 0.546], ["C", 0.8333, 0.3333, 0.546], ["C", 0.0, 0.6667, 0.546], ["C", 0.0, 0.1667, 0.546], ["Si", 0.1667, 0.5, 0.5034], ["Si", 0.3333, 0.8333, 0.5034], ["Si", 0.1667, 1.0, 0.5034], ["Si", 0.3333, 0.3333, 0.5034], ["Si", 0.5, 0.6667, 0.5034], ["Si", 0.5, 0.1667, 0.5034], ["Si", 0.6667, 0.5, 0.5034], ["Si", 0.8333, 0.8333, 0.5034], ["Si", 0.6667, 1.0, 0.5034], ["Si", 0.8333, 0.3333, 0.5034], ["Si", 0.0, 0.6667, 0.5034], ["Si", 0.0, 0.1667, 0.5034], ["C", 0.1667, 0.6667, 0.4892], ["C", 0.3333, 0.0, 0.4892], ["C", 0.1667, 0.1667, 0.4892], ["C", 0.3333, 0.5, 0.4892], ["C", 0.5, 0.8333, 0.4892], ["C", 0.5, 0.3333, 0.4892], ["C", 0.6667, 0.6667, 0.4892], ["C", 0.8333, 0.0, 0.4892], ["C", 0.6667, 0.1667, 0.4892], ["C", 0.8333, 0.5, 0.4892], ["C", 0.0, 0.8333, 0.4892], ["C", 0.0, 0.3333, 0.4892], ["Si", 0.1667, 0.6667, 0.4467], ["Si", 0.3333, 0.0, 0.4467], ["Si", 0.1667, 0.1667, 0.4467], ["Si", 0.3333, 0.5, 0.4467], ["Si", 0.5, 0.8333, 0.4467], ["Si", 0.5, 0.3333, 0.4467], ["Si", 0.6667, 0.6667, 0.4467], ["Si", 0.8333, 0.0, 0.4467], ["Si", 0.6667, 0.1667, 0.4467], ["Si", 0.8333, 0.5, 0.4467], ["Si", 0.0, 0.8333, 0.4467], ["Si", 0.0, 0.3333, 0.4467], ["C", 1.0, 0.5, 0.4327], ["C", 0.1667, 0.8333, 0.4327], ["C", 0.0, 0.0, 0.4327], ["C", 0.1667, 0.3333, 0.4327], ["C", 0.3333, 0.6667, 0.4327], ["C", 0.3333, 0.1667, 0.4327], ["C", 0.5, 0.5, 0.4327], ["C", 0.6667, 0.8333, 0.4327], ["C", 0.5, 1.0, 0.4327], ["C", 0.6667, 0.3333, 0.4327], ["C", 0.8333, 0.6667, 0.4327], ["C", 0.8333, 0.1667, 0.4327], ["Si", 1.0, 0.5, 0.39], ["Si", 0.1667, 0.8333, 0.39], ["Si", 0.0, 0.0, 0.39], ["Si", 0.1667, 0.3333, 0.39], ["Si", 0.3333, 0.6667, 0.39], ["Si", 0.3333, 0.1667, 0.39], ["Si", 0.5, 0.5, 0.39], ["Si", 0.6667, 0.8333, 0.39], ["Si", 0.5, 1.0, 0.39], ["Si", 0.6667, 0.3333, 0.39], ["Si", 0.8333, 0.6667, 0.39], ["Si", 0.8333, 0.1667, 0.39], ["C", 0.1667, 0.6667, 0.3758], ["C", 0.3333, 0.0, 0.3758], ["C", 0.1667, 0.1667, 0.3758], ["C", 0.3333, 0.5, 0.3758], ["C", 0.5, 0.8333, 0.3758], ["C", 0.5, 0.3333, 0.3758], ["C", 0.6667, 0.6667, 0.3758], ["C", 0.8333, 0.0, 0.3758], ["C", 0.6667, 0.1667, 0.3758], ["C", 0.8333, 0.5, 0.3758], ["C", 0.0, 0.8333, 0.3758], ["C", 0.0, 0.3333, 0.3758], ["H", 0.1667, 0.6667, 0.3518], ["H", 0.3333, 0.0, 0.3518], ["H", 0.1667, 0.1667, 0.3518], ["H", 0.3333, 0.5, 0.3518], ["H", 0.5, 0.8333, 0.3518], ["H", 0.5, 0.3333, 0.3518], ["H", 0.6667, 0.6667, 0.3518], ["H", 0.8333, 0.0, 0.3518], ["H", 0.6667, 0.1667, 0.3518], ["H", 0.8333, 0.5, 0.3518], ["H", 0.0, 0.8333, 0.3518], ["H", 0.0, 0.3333, 0.3518], ["Si", 0.9939, 0.5014, 0.0009], ["Si", 0.1714, 0.8485, 0.9971], ["Si", 0.0032, 0.0054, 0.9995], ["Si", 0.1692, 0.3411, 0.9998], ["Si", 0.3287, 0.6662, 0.9976], ["Si", 0.3401, 0.1764, 0.0006], ["Si", 0.502, 0.5045, 0.0028], ["Si", 0.6664, 0.8331, 0.0001], ["Si", 0.5188, 0.0137, 0.9963], ["Si", 0.6672, 0.3407, 0.0022], ["Si", 0.8354, 0.6717, 0.0008], ["Si", 0.8418, 0.1738, 0.0033], ["C", 0.1655, 0.674, 0.0115], ["C", 0.3436, 0.0077, 0.0115], ["C", 0.1694, 0.1724, 0.0134], ["C", 0.3347, 0.5061, 0.0145], ["C", 0.4991, 0.837, 0.0115], ["C", 0.5012, 0.338, 0.0168], ["C", 0.6693, 0.6709, 0.0151], ["C", 0.8347, 0.0007, 0.0142], ["C", 0.673, 0.1747, 0.0147], ["C", 0.8327, 0.5055, 0.0156], ["C", 0.0039, 0.8396, 0.0137], ["C", 0.0055, 0.3412, 0.0156], ["Si", 0.1667, 0.6687, 0.0556], ["Si", 0.3357, 0.0009, 0.0555], ["Si", 0.1671, 0.1677, 0.0564], ["Si", 0.3331, 0.5011, 0.0568], ["Si", 0.4991, 0.834, 0.0555], ["Si", 0.4999, 0.3337, 0.0579], ["Si", 0.6673, 0.6675, 0.0572], ["Si", 0.8336, 0.9993, 0.0568], ["Si", 0.6668, 0.1674, 0.0569], ["Si", 0.8331, 0.5009, 0.0574], ["Si", 0.0011, 0.8344, 0.0564], ["Si", 0.0014, 0.335, 0.0574], ["C", 0.1667, 0.5, 0.0707], ["C", 0.3333, 0.8333, 0.0707], ["C", 0.1667, 1.0, 0.0707], ["C", 0.3333, 0.3333, 0.0707], ["C", 0.5, 0.6667, 0.0707], ["C", 0.5, 0.1667, 0.0707], ["C", 0.6667, 0.5, 0.0707], ["C", 0.8333, 0.8333, 0.0707], ["C", 0.6667, 1.0, 0.0707], ["C", 0.8333, 0.3333, 0.0707], ["C", 0.0, 0.6667, 0.0707], ["C", 0.0, 0.1667, 0.0707], ["Si", 0.1667, 0.5, 0.1133], ["Si", 0.3333, 0.8333, 0.1133], ["Si", 0.1667, 1.0, 0.1133], ["Si", 0.3333, 0.3333, 0.1133], ["Si", 0.5, 0.6667, 0.1133], ["Si", 0.5, 0.1667, 0.1133], ["Si", 0.6667, 0.5, 0.1133], ["Si", 0.8333, 0.8333, 0.1133], ["Si", 0.6667, 1.0, 0.1133], ["Si", 0.8333, 0.3333, 0.1133], ["Si", 0.0, 0.6667, 0.1133], ["Si", 0.0, 0.1667, 0.1133], ["C", 0.1667, 0.6667, 0.1275], ["C", 0.3333, 0.0, 0.1275], ["C", 0.1667, 0.1667, 0.1275], ["C", 0.3333, 0.5, 0.1275], ["C", 0.5, 0.8333, 0.1275], ["C", 0.5, 0.3333, 0.1275], ["C", 0.6667, 0.6667, 0.1275], ["C", 0.8333, 0.0, 0.1275], ["C", 0.6667, 0.1667, 0.1275], ["C", 0.8333, 0.5, 0.1275], ["C", 0.0, 0.8333, 0.1275], ["C", 0.0, 0.3333, 0.1275], ["Si", 0.1667, 0.6667, 0.17], ["Si", 0.3333, 0.0, 0.17], ["Si", 0.1667, 0.1667, 0.17], ["Si", 0.3333, 0.5, 0.17], ["Si", 0.5, 0.8333, 0.17], ["Si", 0.5, 0.3333, 0.17], ["Si", 0.6667, 0.6667, 0.17], ["Si", 0.8333, 0.0, 0.17], ["Si", 0.6667, 0.1667, 0.17], ["Si", 0.8333, 0.5, 0.17], ["Si", 0.0, 0.8333, 0.17], ["Si", 0.0, 0.3333, 0.17], ["C", 1.0, 0.5, 0.184], ["C", 0.1667, 0.8333, 0.184], ["C", 0.0, 0.0, 0.184], ["C", 0.1667, 0.3333, 0.184], ["C", 0.3333, 0.6667, 0.184], ["C", 0.3333, 0.1667, 0.184], ["C", 0.5, 0.5, 0.184], ["C", 0.6667, 0.8333, 0.184], ["C", 0.5, 1.0, 0.184], ["C", 0.6667, 0.3333, 0.184], ["C", 0.8333, 0.6667, 0.184], ["C", 0.8333, 0.1667, 0.184], ["Si", 1.0, 0.5, 0.2266], ["Si", 0.1667, 0.8333, 0.2266], ["Si", 0.0, 0.0, 0.2266], ["Si", 0.1667, 0.3333, 0.2266], ["Si", 0.3333, 0.6667, 0.2266], ["Si", 0.3333, 0.1667, 0.2266], ["Si", 0.5, 0.5, 0.2266], ["Si", 0.6667, 0.8333, 0.2266], ["Si", 0.5, 1.0, 0.2266], ["Si", 0.6667, 0.3333, 0.2266], ["Si", 0.8333, 0.6667, 0.2266], ["Si", 0.8333, 0.1667, 0.2266], ["C", 0.1667, 0.6667, 0.2408], ["C", 0.3333, 0.0, 0.2408], ["C", 0.1667, 0.1667, 0.2408], ["C", 0.3333, 0.5, 0.2408], ["C", 0.5, 0.8333, 0.2408], ["C", 0.5, 0.3333, 0.2408], ["C", 0.6667, 0.6667, 0.2408], ["C", 0.8333, 0.0, 0.2408], ["C", 0.6667, 0.1667, 0.2408], ["C", 0.8333, 0.5, 0.2408], ["C", 0.0, 0.8333, 0.2408], ["C", 0.0, 0.3333, 0.2408], ["H", 0.1667, 0.6667, 0.2649], ["H", 0.3333, 0.0, 0.2649], ["H", 0.1667, 0.1667, 0.2649], ["H", 0.3333, 0.5, 0.2649], ["H", 0.5, 0.8333, 0.2649], ["H", 0.5, 0.3333, 0.2649], ["H", 0.6667, 0.6667, 0.2649], ["H", 0.8333, 0.0, 0.2649], ["H", 0.6667, 0.1667, 0.2649], ["H", 0.8333, 0.5, 0.2649], ["H", 0.0, 0.8333, 0.2649], ["H", 0.0, 0.3333, 0.2649], ["Si", 0.7613, 0.8332, 0.8343], ["O", 0.8504, 0.6678, 0.6537], ["O", 0.0828, 0.2341, 0.806], ["O", 0.7345, 0.3975, 0.709], ["O", 0.8049, 0.4458, 0.8273], ["Si", 0.6727, 0.7746, 0.7225], ["O", 0.3358, 0.4852, 0.9165], ["O", 0.1749, 0.8883, 0.9605], ["O", 0.8234, 0.7187, 0.8354], ["Si", 0.0045, 0.2456, 0.7753], ["O", 0.3282, 0.3038, 0.8706], ["O", 0.6046, 0.5082, 0.8068], ["O", 0.7803, 0.5691, 0.7505], ["O", 0.2728, 0.0413, 0.8631], ["Ta", 0.7522, 0.2632, 0.6845], ["O", 0.9877, 0.8294, 0.9176], ["O", 0.9021, 0.2513, 0.8422], ["O", 0.4834, 0.92, 0.8614], ["O", 0.3801, 0.4132, 0.7695], ["O", 0.2092, 0.9393, 0.8061], ["O", 0.4963, 0.0896, 0.8076], ["O", 0.8478, 0.2228, 0.7179], ["O", 0.6703, 0.3233, 0.6521], ["Si", 0.426, 0.5791, 0.6753], ["O", 0.5035, 0.4086, 0.7222], ["O", 0.8586, 0.1773, 0.9674], ["O", 0.8632, 0.5467, 0.9163], ["O", 0.984, 0.6725, 0.7048], ["Ta", 0.5041, 0.5951, 0.7887], ["Si", 0.9134, 0.7112, 0.7335], ["Ta", 0.3542, 0.9644, 0.8363], ["Si", 0.5068, 0.3511, 0.9516], ["O", 0.5757, 0.0444, 0.9599], ["Si", 0.2219, 0.4908, 0.9392], ["O", 0.4501, 0.628, 0.8644], ["Ta", 0.5274, 0.9027, 0.6829], ["O", 0.504, 0.4904, 0.9663], ["O", 0.0475, 0.8233, 0.7547], ["Si", 0.6647, 0.83, 0.9278], ["O", 0.3024, 0.6369, 0.9611], ["Si", 0.2073, 0.1364, 0.8786], ["O", 0.4571, 0.9641, 0.6498], ["Si", 0.9123, 0.3806, 0.8196], ["O", 0.1881, 0.0908, 0.9141], ["O", 0.1713, 0.3108, 0.6531], ["Si", 0.7225, 0.5401, 0.8335], ["O", 0.1366, 0.8055, 0.6542], ["Si", 0.9207, 0.441, 0.9301], ["O", 0.3395, 0.6032, 0.8015], ["Si", 0.2171, 0.6467, 0.8076], ["Si", 0.8454, 0.6817, 0.9281], ["O", 0.8307, 0.7937, 0.7203], ["O", 0.5652, 0.7003, 0.6942], ["O", 0.3482, 0.004, 0.7568], ["O", 0.0654, 0.1338, 0.8645], ["Si", 0.1993, 0.8734, 0.7725], ["Si", 0.1753, 0.169, 0.6676], ["O", 0.3134, 0.1645, 0.6526], ["Si", 0.7364, 0.1233, 0.9417], ["O", 0.8304, 0.1889, 0.6539], ["O", 0.9866, 0.5181, 0.6558], ["Si", 0.1009, 0.9614, 0.9387], ["Ta", 0.3002, 0.356, 0.7298], ["O", 0.3642, 0.6611, 0.6535], ["O", 0.1257, 0.3247, 0.7496], ["O", 0.3105, 0.4905, 0.7018], ["O", 0.6933, 0.9378, 0.7184], ["O", 0.6253, 0.064, 0.7592], ["O", 0.3631, 0.2036, 0.9639], ["O", 0.7572, 0.0058, 0.9222], ["O", 0.6471, 0.3459, 0.9656], ["O", 0.3758, 0.8011, 0.7051], ["O", 0.0829, 0.4746, 0.9195], ["O", 0.5221, 0.379, 0.9166], ["O", 0.2028, 0.7225, 0.777], ["O", 0.0748, 0.5136, 0.8214], ["O", 0.4828, 0.4952, 0.6539], ["O", 0.7918, 0.2742, 0.9229], ["O", 0.8809, 0.9922, 0.824], ["O", 0.1677, 0.3558, 0.9632], ["Si", 0.9832, 0.1552, 0.8357], ["O", 0.6301, 0.7708, 0.8105], ["O", 0.6563, 0.8721, 0.6523], ["Si", 0.9916, 0.6688, 0.6688], ["O", 0.8353, 0.6724, 0.9644], ["O", 0.2604, 0.7615, 0.8346], ["O", 0.5826, 0.2817, 0.7612], ["Si", 0.6469, 0.4137, 0.7368], ["Si", 0.5115, 0.112, 0.7705], ["O", 0.0282, 0.0273, 0.6543], ["O", 0.6564, 0.8155, 0.9639], ["O", 0.9053, 0.3198, 0.7852], ["Si", 0.7636, 0.0861, 0.7401], ["O", 0.5165, 0.7891, 0.9102], ["O", 0.6287, 0.496, 0.8642], ["O", 0.5879, 0.0989, 0.6965], ["O", 0.884, 0.0866, 0.7623], ["O", 0.7105, 0.7073, 0.9168], ["Si", 0.5268, 0.8016, 0.8733], ["O", 0.2018, 0.1875, 0.7037], ["Ta", 0.4652, 0.4773, 0.8869], ["O", 0.015, 0.0086, 0.9626], ["O", 0.9581, 0.4822, 0.9654], ["O", 0.6976, 0.8579, 0.8656], ["O", 0.5844, 0.6949, 0.7524]]}, "structure_after_r2scan": {"lattice_angstrom": [[9.228, 5.328, 0.0], [-9.228, 5.328, 0.0], [0.0, 0.0, 44.438]], "sites_fractional": [["Si", 0.997, 0.499, 0.6176], ["Si", 0.1623, 0.8286, 0.6176], ["Si", 0.0008, 0.9995, 0.6166], ["Si", 0.1644, 0.3266, 0.616], ["Si", 0.3371, 0.6626, 0.6161], ["Si", 0.3302, 0.1632, 0.6156], ["Si", 0.4964, 0.4948, 0.6165], ["Si", 0.6645, 0.8379, 0.6172], ["Si", 0.4909, 0.9906, 0.6147], ["Si", 0.6644, 0.327, 0.6163], ["Si", 0.831, 0.6639, 0.6168], ["Si", 0.8305, 0.1651, 0.6171], ["C", 0.1678, 0.6639, 0.6039], ["C", 0.327, 0.9959, 0.6023], ["C", 0.165, 0.1637, 0.6009], ["C", 0.3304, 0.4945, 0.6022], ["C", 0.4973, 0.8286, 0.6009], ["C", 0.4991, 0.3304, 0.6029], ["C", 0.6643, 0.666, 0.6043], ["C", 0.8346, 0.0004, 0.6032], ["C", 0.6622, 0.1599, 0.6022], ["C", 0.8309, 0.497, 0.6024], ["C", 0.9976, 0.8312, 0.6028], ["C", 0.999, 0.3332, 0.6039], ["Si", 0.1671, 0.6662, 0.5606], ["Si", 0.3313, 0.9989, 0.5599], ["Si", 0.1662, 0.166, 0.5594], ["Si", 0.3326, 0.4989, 0.5599], ["Si", 0.4995, 0.8323, 0.5594], ["Si", 0.4999, 0.3329, 0.5601], ["Si", 0.6664, 0.6668, 0.5607], ["Si", 0.8336, 0.0001, 0.5604], ["Si", 0.6659, 0.1651, 0.56], ["Si", 0.8329, 0.4994, 0.5602], ["Si", 0.9998, 0.8334, 0.5603], ["Si", 0.9998, 0.3336, 0.5605], ["C", 0.1667, 0.5, 0.546], ["C", 0.3333, 0.8333, 0.546], ["C", 0.1667, 1.0, 0.546], ["C", 0.3333, 0.3333, 0.546], ["C", 0.5, 0.6667, 0.546], ["C", 0.5, 0.1667, 0.546], ["C", 0.6667, 0.5, 0.546], ["C", 0.8333, 0.8333, 0.546], ["C", 0.6667, 1.0, 0.546], ["C", 0.8333, 0.3333, 0.546], ["C", 0.0, 0.6667, 0.546], ["C", 0.0, 0.1667, 0.546], ["Si", 0.1667, 0.5, 0.5034], ["Si", 0.3333, 0.8333, 0.5034], ["Si", 0.1667, 1.0, 0.5034], ["Si", 0.3333, 0.3333, 0.5034], ["Si", 0.5, 0.6667, 0.5034], ["Si", 0.5, 0.1667, 0.5034], ["Si", 0.6667, 0.5, 0.5034], ["Si", 0.8333, 0.8333, 0.5034], ["Si", 0.6667, 1.0, 0.5034], ["Si", 0.8333, 0.3333, 0.5034], ["Si", 0.0, 0.6667, 0.5034], ["Si", 0.0, 0.1667, 0.5034], ["C", 0.1667, 0.6667, 0.4892], ["C", 0.3333, 0.0, 0.4892], ["C", 0.1667, 0.1667, 0.4892], ["C", 0.3333, 0.5, 0.4892], ["C", 0.5, 0.8333, 0.4892], ["C", 0.5, 0.3333, 0.4892], ["C", 0.6667, 0.6667, 0.4892], ["C", 0.8333, 0.0, 0.4892], ["C", 0.6667, 0.1667, 0.4892], ["C", 0.8333, 0.5, 0.4892], ["C", 0.0, 0.8333, 0.4892], ["C", 0.0, 0.3333, 0.4892], ["Si", 0.1667, 0.6667, 0.4467], ["Si", 0.3333, 0.0, 0.4467], ["Si", 0.1667, 0.1667, 0.4467], ["Si", 0.3333, 0.5, 0.4467], ["Si", 0.5, 0.8333, 0.4467], ["Si", 0.5, 0.3333, 0.4467], ["Si", 0.6667, 0.6667, 0.4467], ["Si", 0.8333, 0.0, 0.4467], ["Si", 0.6667, 0.1667, 0.4467], ["Si", 0.8333, 0.5, 0.4467], ["Si", 0.0, 0.8333, 0.4467], ["Si", 0.0, 0.3333, 0.4467], ["C", 1.0, 0.5, 0.4327], ["C", 0.1667, 0.8333, 0.4327], ["C", 0.0, 0.0, 0.4327], ["C", 0.1667, 0.3333, 0.4327], ["C", 0.3333, 0.6667, 0.4327], ["C", 0.3333, 0.1667, 0.4327], ["C", 0.5, 0.5, 0.4327], ["C", 0.6667, 0.8333, 0.4327], ["C", 0.5, 1.0, 0.4327], ["C", 0.6667, 0.3333, 0.4327], ["C", 0.8333, 0.6667, 0.4327], ["C", 0.8333, 0.1667, 0.4327], ["Si", 1.0, 0.5, 0.39], ["Si", 0.1667, 0.8333, 0.39], ["Si", 0.0, 0.0, 0.39], ["Si", 0.1667, 0.3333, 0.39], ["Si", 0.3333, 0.6667, 0.39], ["Si", 0.3333, 0.1667, 0.39], ["Si", 0.5, 0.5, 0.39], ["Si", 0.6667, 0.8333, 0.39], ["Si", 0.5, 1.0, 0.39], ["Si", 0.6667, 0.3333, 0.39], ["Si", 0.8333, 0.6667, 0.39], ["Si", 0.8333, 0.1667, 0.39], ["C", 0.1667, 0.6667, 0.3758], ["C", 0.3333, 0.0, 0.3758], ["C", 0.1667, 0.1667, 0.3758], ["C", 0.3333, 0.5, 0.3758], ["C", 0.5, 0.8333, 0.3758], ["C", 0.5, 0.3333, 0.3758], ["C", 0.6667, 0.6667, 0.3758], ["C", 0.8333, 0.0, 0.3758], ["C", 0.6667, 0.1667, 0.3758], ["C", 0.8333, 0.5, 0.3758], ["C", 0.0, 0.8333, 0.3758], ["C", 0.0, 0.3333, 0.3758], ["H", 0.1667, 0.6667, 0.3518], ["H", 0.3333, 0.0, 0.3518], ["H", 0.1667, 0.1667, 0.3518], ["H", 0.3333, 0.5, 0.3518], ["H", 0.5, 0.8333, 0.3518], ["H", 0.5, 0.3333, 0.3518], ["H", 0.6667, 0.6667, 0.3518], ["H", 0.8333, 0.0, 0.3518], ["H", 0.6667, 0.1667, 0.3518], ["H", 0.8333, 0.5, 0.3518], ["H", 0.0, 0.8333, 0.3518], ["H", 0.0, 0.3333, 0.3518], ["Si", 0.9929, 0.4981, 0.0009], ["Si", 0.171, 0.8448, 0.9976], ["Si", 0.0026, 0.0023, 0.9995], ["Si", 0.1682, 0.3378, 1.0], ["Si", 0.328, 0.6626, 0.9974], ["Si", 0.3387, 0.1732, 0.0008], ["Si", 0.5015, 0.5021, 0.0026], ["Si", 0.6658, 0.8306, 0.0001], ["Si", 0.5173, 0.0106, 0.9964], ["Si", 0.6667, 0.338, 0.0022], ["Si", 0.8354, 0.6692, 0.001], ["Si", 0.8406, 0.1706, 0.0029], ["C", 0.165, 0.6709, 0.0113], ["C", 0.3429, 0.0053, 0.0117], ["C", 0.1683, 0.1696, 0.0134], ["C", 0.3344, 0.5034, 0.0144], ["C", 0.4983, 0.8342, 0.0114], ["C", 0.5007, 0.3357, 0.0167], ["C", 0.6689, 0.6687, 0.0149], ["C", 0.8342, 0.9983, 0.0141], ["C", 0.6725, 0.1723, 0.0146], ["C", 0.8324, 0.5031, 0.0156], ["C", 0.0034, 0.8371, 0.0139], ["C", 0.0043, 0.3381, 0.0154], ["Si", 0.1664, 0.6679, 0.0555], ["Si", 0.3358, 0.0006, 0.0556], ["Si", 0.1668, 0.1672, 0.0563], ["Si", 0.3332, 0.5007, 0.0566], ["Si", 0.4988, 0.8333, 0.0555], ["Si", 0.4998, 0.3334, 0.0578], ["Si", 0.6672, 0.667, 0.057], ["Si", 0.8335, 0.9987, 0.0566], ["Si", 0.6668, 0.1672, 0.0568], ["Si", 0.8329, 0.5004, 0.0573], ["Si", 0.0008, 0.8339, 0.0564], ["Si", 0.0011, 0.3344, 0.0572], ["C", 0.1667, 0.5, 0.0707], ["C", 0.3333, 0.8333, 0.0707], ["C", 0.1667, 1.0, 0.0707], ["C", 0.3333, 0.3333, 0.0707], ["C", 0.5, 0.6667, 0.0707], ["C", 0.5, 0.1667, 0.0707], ["C", 0.6667, 0.5, 0.0707], ["C", 0.8333, 0.8333, 0.0707], ["C", 0.6667, 1.0, 0.0707], ["C", 0.8333, 0.3333, 0.0707], ["C", 0.0, 0.6667, 0.0707], ["C", 0.0, 0.1667, 0.0707], ["Si", 0.1667, 0.5, 0.1133], ["Si", 0.3333, 0.8333, 0.1133], ["Si", 0.1667, 1.0, 0.1133], ["Si", 0.3333, 0.3333, 0.1133], ["Si", 0.5, 0.6667, 0.1133], ["Si", 0.5, 0.1667, 0.1133], ["Si", 0.6667, 0.5, 0.1133], ["Si", 0.8333, 0.8333, 0.1133], ["Si", 0.6667, 1.0, 0.1133], ["Si", 0.8333, 0.3333, 0.1133], ["Si", 0.0, 0.6667, 0.1133], ["Si", 0.0, 0.1667, 0.1133], ["C", 0.1667, 0.6667, 0.1275], ["C", 0.3333, 0.0, 0.1275], ["C", 0.1667, 0.1667, 0.1275], ["C", 0.3333, 0.5, 0.1275], ["C", 0.5, 0.8333, 0.1275], ["C", 0.5, 0.3333, 0.1275], ["C", 0.6667, 0.6667, 0.1275], ["C", 0.8333, 0.0, 0.1275], ["C", 0.6667, 0.1667, 0.1275], ["C", 0.8333, 0.5, 0.1275], ["C", 0.0, 0.8333, 0.1275], ["C", 0.0, 0.3333, 0.1275], ["Si", 0.1667, 0.6667, 0.17], ["Si", 0.3333, 0.0, 0.17], ["Si", 0.1667, 0.1667, 0.17], ["Si", 0.3333, 0.5, 0.17], ["Si", 0.5, 0.8333, 0.17], ["Si", 0.5, 0.3333, 0.17], ["Si", 0.6667, 0.6667, 0.17], ["Si", 0.8333, 0.0, 0.17], ["Si", 0.6667, 0.1667, 0.17], ["Si", 0.8333, 0.5, 0.17], ["Si", 0.0, 0.8333, 0.17], ["Si", 0.0, 0.3333, 0.17], ["C", 1.0, 0.5, 0.184], ["C", 0.1667, 0.8333, 0.184], ["C", 0.0, 0.0, 0.184], ["C", 0.1667, 0.3333, 0.184], ["C", 0.3333, 0.6667, 0.184], ["C", 0.3333, 0.1667, 0.184], ["C", 0.5, 0.5, 0.184], ["C", 0.6667, 0.8333, 0.184], ["C", 0.5, 1.0, 0.184], ["C", 0.6667, 0.3333, 0.184], ["C", 0.8333, 0.6667, 0.184], ["C", 0.8333, 0.1667, 0.184], ["Si", 1.0, 0.5, 0.2266], ["Si", 0.1667, 0.8333, 0.2266], ["Si", 0.0, 0.0, 0.2266], ["Si", 0.1667, 0.3333, 0.2266], ["Si", 0.3333, 0.6667, 0.2266], ["Si", 0.3333, 0.1667, 0.2266], ["Si", 0.5, 0.5, 0.2266], ["Si", 0.6667, 0.8333, 0.2266], ["Si", 0.5, 1.0, 0.2266], ["Si", 0.6667, 0.3333, 0.2266], ["Si", 0.8333, 0.6667, 0.2266], ["Si", 0.8333, 0.1667, 0.2266], ["C", 0.1667, 0.6667, 0.2408], ["C", 0.3333, 0.0, 0.2408], ["C", 0.1667, 0.1667, 0.2408], ["C", 0.3333, 0.5, 0.2408], ["C", 0.5, 0.8333, 0.2408], ["C", 0.5, 0.3333, 0.2408], ["C", 0.6667, 0.6667, 0.2408], ["C", 0.8333, 0.0, 0.2408], ["C", 0.6667, 0.1667, 0.2408], ["C", 0.8333, 0.5, 0.2408], ["C", 0.0, 0.8333, 0.2408], ["C", 0.0, 0.3333, 0.2408], ["H", 0.1667, 0.6667, 0.2649], ["H", 0.3333, 0.0, 0.2649], ["H", 0.1667, 0.1667, 0.2649], ["H", 0.3333, 0.5, 0.2649], ["H", 0.5, 0.8333, 0.2649], ["H", 0.5, 0.3333, 0.2649], ["H", 0.6667, 0.6667, 0.2649], ["H", 0.8333, 0.0, 0.2649], ["H", 0.6667, 0.1667, 0.2649], ["H", 0.8333, 0.5, 0.2649], ["H", 0.0, 0.8333, 0.2649], ["H", 0.0, 0.3333, 0.2649], ["Si", 0.7562, 0.8069, 0.833], ["O", 0.8485, 0.6629, 0.6536], ["O", 0.0782, 0.2104, 0.8053], ["O", 0.7315, 0.3811, 0.7093], ["O", 0.7933, 0.4163, 0.8278], ["Si", 0.6628, 0.7559, 0.7232], ["O", 0.3289, 0.4727, 0.9158], ["O", 0.1764, 0.8834, 0.9609], ["O", 0.8156, 0.6906, 0.8346], ["Si", 0.0023, 0.2287, 0.775], ["O", 0.3182, 0.2845, 0.8697], ["O", 0.5936, 0.4785, 0.8066], ["O", 0.7708, 0.5463, 0.7509], ["O", 0.2694, 0.022, 0.8633], ["Ta", 0.7465, 0.2468, 0.6843], ["O", 0.9918, 0.8218, 0.9177], ["O", 0.8933, 0.2215, 0.8411], ["O", 0.485, 0.9046, 0.861], ["O", 0.3744, 0.3855, 0.7688], ["O", 0.2025, 0.9107, 0.8067], ["O", 0.4891, 0.0676, 0.8073], ["O", 0.8421, 0.2047, 0.7177], ["O", 0.6678, 0.3137, 0.6525], ["Si", 0.422, 0.5686, 0.675], ["O", 0.4977, 0.3898, 0.721], ["O", 0.8552, 0.1696, 0.967], ["O", 0.862, 0.5398, 0.9163], ["O", 0.9768, 0.66, 0.7047], ["Ta", 0.4933, 0.5664, 0.7886], ["Si", 0.904, 0.6899, 0.7341], ["Ta", 0.351, 0.9436, 0.8365], ["Si", 0.5043, 0.3456, 0.9518], ["O", 0.5731, 0.0397, 0.9599], ["Si", 0.2199, 0.4836, 0.9393], ["O", 0.4459, 0.6114, 0.8638], ["Ta", 0.5214, 0.8881, 0.6823], ["O", 0.5029, 0.4862, 0.966], ["O", 0.0386, 0.7966, 0.7558], ["Si", 0.6647, 0.8229, 0.9278], ["O", 0.3011, 0.6306, 0.9607], ["Si", 0.202, 0.1159, 0.8781], ["O", 0.4521, 0.9542, 0.65], ["Si", 0.9056, 0.3565, 0.8202], ["O", 0.189, 0.0812, 0.914], ["O", 0.1683, 0.3044, 0.6529], ["Si", 0.7119, 0.5123, 0.8333], ["O", 0.1337, 0.8014, 0.6544], ["Si", 0.919, 0.4339, 0.9302], ["O", 0.3266, 0.5695, 0.8019], ["Si", 0.2096, 0.6197, 0.8088], ["Si", 0.8478, 0.6765, 0.9284], ["O", 0.8209, 0.7741, 0.7223], ["O", 0.5628, 0.687, 0.6937], ["O", 0.3398, 0.9744, 0.7571], ["O", 0.0575, 0.105, 0.8634], ["Si", 0.1911, 0.8441, 0.7732], ["Si", 0.1718, 0.1615, 0.6668], ["O", 0.3114, 0.1595, 0.6523], ["Si", 0.7327, 0.1163, 0.9414], ["O", 0.8295, 0.18, 0.6537], ["O", 0.988, 0.5158, 0.6553], ["Si", 0.1018, 0.9542, 0.9391], ["Ta", 0.295, 0.3397, 0.7288], ["O", 0.3646, 0.6559, 0.6536], ["O", 0.1224, 0.3104, 0.7492], ["O", 0.3077, 0.4774, 0.7014], ["O", 0.6857, 0.9194, 0.719], ["O", 0.6216, 0.0455, 0.7596], ["O", 0.361, 0.1987, 0.964], ["O", 0.7516, 0.9984, 0.9214], ["O", 0.6454, 0.3419, 0.9655], ["O", 0.3725, 0.7854, 0.7053], ["O", 0.081, 0.4679, 0.9195], ["O", 0.5153, 0.368, 0.9166], ["O", 0.192, 0.6921, 0.7779], ["O", 0.0662, 0.4925, 0.824], ["O", 0.4788, 0.4863, 0.6535], ["O", 0.79, 0.2676, 0.9226], ["O", 0.8779, 0.9645, 0.8221], ["O", 0.166, 0.3498, 0.9633], ["Si", 0.9762, 0.1272, 0.8345], ["O", 0.6234, 0.7433, 0.8096], ["O", 0.6545, 0.8643, 0.6525], ["Si", 0.989, 0.6627, 0.6686], ["O", 0.8382, 0.6687, 0.9646], ["O", 0.2648, 0.7408, 0.8346], ["O", 0.5693, 0.2559, 0.76], ["Si", 0.6382, 0.3919, 0.7364], ["Si", 0.5028, 0.0879, 0.7702], ["O", 0.0252, 0.0207, 0.6537], ["O", 0.6549, 0.8112, 0.9638], ["O", 0.9066, 0.3056, 0.7852], ["Si", 0.7591, 0.069, 0.74], ["O", 0.5168, 0.7746, 0.9095], ["O", 0.6183, 0.4727, 0.864], ["O", 0.5824, 0.0837, 0.6966], ["O", 0.881, 0.0704, 0.7618], ["O", 0.716, 0.7048, 0.9171], ["Si", 0.527, 0.785, 0.8727], ["O", 0.1944, 0.1731, 0.703], ["Ta", 0.4545, 0.4573, 0.8863], ["O", 0.0144, 0.0018, 0.9624], ["O", 0.955, 0.4743, 0.9654], ["O", 0.696, 0.8377, 0.8642], ["O", 0.5682, 0.6697, 0.7519]]}, "definitions": "The barrier for holes is the channel's valence edge less the insulator's, and that for electrons is the insulator's conduction edge less the channel's. By our own rule, the glass's valence edge passes over one filled level for every 20 anions, which in oxides usually puts it 0.2 to 0.7 eV under the highest, and with nitrogen can put it further. Its conduction edge passes over up to as many empty levels that are spread over fewer than ten atoms.", "run_times": ["r²SCAN and HSE06 on the channel's crystal (8 atoms): 8 s on 16 vCPUs (Intel Xeon).", "melt, quench and vibrations of the glass with PET-MAD, 6 runs (124 atoms): 1,035 to 2,204 s each on 4 vCPUs (AMD EPYC, Intel Xeon).", "r²SCAN relaxation of the glass in the DFT code, 6 runs (124 atoms): 179 to 843 s each on 16 vCPUs (AMD EPYC).", "levels of the glass in the DFT code, once with HSE06 and twice with dielectric-dependent PBE0, 6 runs (124 atoms): 319 to 1,192 s each on 16 vCPUs (AMD EPYC, Intel Xeon).", "melt and quench of the insulator on the channel with PET-MAD, 10 runs (273 atoms): 682 to 2,113 s each on 16 vCPUs (AMD EPYC, Intel Xeon).", "r²SCAN relaxation of the stack in the DFT code, 10 runs (369 atoms): 154 to 502 s each on 16 vCPUs (AMD EPYC, Intel Xeon)."]}